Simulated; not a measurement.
{"material": "amorphous Hf₀.₆Ca₀.₄O₁.₃₇N₀.₁₅ on 4H-SiC", "family": "amorphous insulators on GaN and silicon carbide", "design": {"channel": "4H-SiC", "host": "Hf", "guest": "Ca", "share": 0.4, "nitrogen": 0.1}, "what": "one periodic stack of amorphous Hf₀.₆Ca₀.₄O₁.₃₇N₀.₁₅ and 4H-SiC(0001), with two interfaces", "formula": "Ca16Hf24C120H24N8O64Si120", "method": "Quenched from the melt with the learned potential PET-MAD, and partly relaxed in r²SCAN with the channel's inner planes held. The barriers use this stack's line-up, HSE06 edges for the channel, and dielectric-dependent PBE0 edges for the vibrating glass. The channel is two mirrored halves, whose backs are capped with hydrogen and face each other across a gap.", "check_against_measurements": {"summary": "Barriers for holes were compared with 18 photoemission values from three groups, mostly of simple oxides on GaN. A change of insulator within one group's values was 0.63 eV off, against 1.03 eV for predicting no change, but among the metal oxides alone it was hardly better than predicting no change. Barriers for electrons failed the same check (1.6 eV off, no better than no change), and oxynitrides, the interface's own dipole and the other properties are unchecked.", "properties": {"barrier for holes": {"bar": "missed, with an error in a change of 0.63 eV, where 0.5 was allowed and predicting no change gives 1.03", "least_change_taken_as_resolved": "0.65 eV"}}, "failed": {"barrier for electrons": "an error in a change of 1.63 eV, against a bar of 0.50 and 1.60 for predicting no change"}}, "known_limit": "Against 12 measured cases on GaN and SiC, ten of this method's conduction edges were within about 0.8 eV, as often high as low. MgO's was about 3 eV too low, and that of an oxide of Al and Ti 1.5 eV too high. So a change in the barrier for electrons between insulators was no better than predicting none.", "caveats": ["By our own rule, a cell is partly crystallised if its cations' strongest Bragg peak is over half a perfect crystal's. Glassy ones have 0.15 to 0.4 of it, and some lie between.", "The hybrid's gaps of these glasses can miss those of real films by about 2 eV either way. Silica's is 9.9 eV against a measured 8.9 (Afanas'ev and Stesmans, 2000), and MgO's barriers on GaN are 2.3 eV for holes and 0.1 for electrons, against a measured 1.2 and 2.8 (Supardan and colleagues, 2019)."], "against_photoemission": "This very pair wasn't compared. In the check's HfO₂ on 4H-SiC, the insulator's conduction edge over the channel's valence edge is 0.23 eV above one group's measured value, and the barrier for holes is 0.57 eV above one group's measured value. Nitrogen moves the valence edge, and this design may miss by another amount.", "quench_ps": 13.8, "partly_crystallised": false, "strongest_bragg_peak_of_the_cations": 0.242, "barriers_ev": {"electrons": 1.332, "holes": 0.766}, "r2scan_gap_at_one_k_point_ev": 1.163, "largest_force_left_ev_angstrom": 0.056, "structure_from_learned_potential": {"lattice_angstrom": [[9.228, 5.328, 0.0], [-9.228, 5.328, 0.0], [0.0, 0.0, 46.589]], "sites_fractional": [["Si", 0.0015, 0.5094, 0.5907], ["Si", 0.1651, 0.8399, 0.5877], ["Si", 0.9974, 0.0047, 0.5886], ["Si", 0.1688, 0.336, 0.5895], ["Si", 0.3293, 0.6656, 0.589], ["Si", 0.3351, 0.1709, 0.5879], ["Si", 0.4985, 0.5017, 0.5889], ["Si", 0.6658, 0.8393, 0.5883], ["Si", 0.4924, 0.9983, 0.5901], ["Si", 0.6675, 0.3365, 0.589], ["Si", 0.8353, 0.6744, 0.5899], ["Si", 0.831, 0.1681, 0.5859], ["C", 0.1651, 0.6711, 0.5749], ["C", 0.3327, 0.0038, 0.5744], ["C", 0.1664, 0.1695, 0.5751], ["C", 0.3321, 0.5003, 0.5746], ["C", 0.4978, 0.8356, 0.5753], ["C", 0.5019, 0.3366, 0.5747], ["C", 0.6668, 0.6704, 0.576], ["C", 0.8321, 0.003, 0.5736], ["C", 0.6623, 0.1666, 0.5756], ["C", 0.8336, 0.5051, 0.576], ["C", 0.9979, 0.8378, 0.5744], ["C", 0.0014, 0.3396, 0.5765], ["Si", 0.1661, 0.6672, 0.5346], ["Si", 0.3333, 0.0004, 0.5342], ["Si", 0.1668, 0.1671, 0.5345], ["Si", 0.333, 0.4997, 0.5345], ["Si", 0.4993, 0.8337, 0.5347], ["Si", 0.5004, 0.334, 0.5344], ["Si", 0.6667, 0.6671, 0.5349], ["Si", 0.833, 0.0003, 0.5337], ["Si", 0.6655, 0.166, 0.5345], ["Si", 0.8336, 0.5015, 0.535], ["Si", 0.9993, 0.8338, 0.5343], ["Si", 0.0005, 0.3347, 0.5348], ["C", 0.1667, 0.5, 0.5208], ["C", 0.3333, 0.8333, 0.5208], ["C", 0.1667, 1.0, 0.5208], ["C", 0.3333, 0.3333, 0.5208], ["C", 0.5, 0.6667, 0.5208], ["C", 0.5, 0.1667, 0.5208], ["C", 0.6667, 0.5, 0.5208], ["C", 0.8333, 0.8333, 0.5208], ["C", 0.6667, 1.0, 0.5208], ["C", 0.8333, 0.3333, 0.5208], ["C", 0.0, 0.6667, 0.5208], ["C", 0.0, 0.1667, 0.5208], ["Si", 0.1667, 0.5, 0.4801], ["Si", 0.3333, 0.8333, 0.4801], ["Si", 0.1667, 1.0, 0.4801], ["Si", 0.3333, 0.3333, 0.4801], ["Si", 0.5, 0.6667, 0.4801], ["Si", 0.5, 0.1667, 0.4801], ["Si", 0.6667, 0.5, 0.4801], ["Si", 0.8333, 0.8333, 0.4801], ["Si", 0.6667, 1.0, 0.4801], ["Si", 0.8333, 0.3333, 0.4801], ["Si", 0.0, 0.6667, 0.4801], ["Si", 0.0, 0.1667, 0.4801], ["C", 0.1667, 0.6667, 0.4666], ["C", 0.3333, 0.0, 0.4666], ["C", 0.1667, 0.1667, 0.4666], ["C", 0.3333, 0.5, 0.4666], ["C", 0.5, 0.8333, 0.4666], ["C", 0.5, 0.3333, 0.4666], ["C", 0.6667, 0.6667, 0.4666], ["C", 0.8333, 0.0, 0.4666], ["C", 0.6667, 0.1667, 0.4666], ["C", 0.8333, 0.5, 0.4666], ["C", 0.0, 0.8333, 0.4666], ["C", 0.0, 0.3333, 0.4666], ["Si", 0.1667, 0.6667, 0.4261], ["Si", 0.3333, 0.0, 0.4261], ["Si", 0.1667, 0.1667, 0.4261], ["Si", 0.3333, 0.5, 0.4261], ["Si", 0.5, 0.8333, 0.4261], ["Si", 0.5, 0.3333, 0.4261], ["Si", 0.6667, 0.6667, 0.4261], ["Si", 0.8333, 0.0, 0.4261], ["Si", 0.6667, 0.1667, 0.4261], ["Si", 0.8333, 0.5, 0.4261], ["Si", 0.0, 0.8333, 0.4261], ["Si", 0.0, 0.3333, 0.4261], ["C", 1.0, 0.5, 0.4127], ["C", 0.1667, 0.8333, 0.4127], ["C", 0.0, 0.0, 0.4127], ["C", 0.1667, 0.3333, 0.4127], ["C", 0.3333, 0.6667, 0.4127], ["C", 0.3333, 0.1667, 0.4127], ["C", 0.5, 0.5, 0.4127], ["C", 0.6667, 0.8333, 0.4127], ["C", 0.5, 1.0, 0.4127], ["C", 0.6667, 0.3333, 0.4127], ["C", 0.8333, 0.6667, 0.4127], ["C", 0.8333, 0.1667, 0.4127], ["Si", 1.0, 0.5, 0.372], ["Si", 0.1667, 0.8333, 0.372], ["Si", 0.0, 0.0, 0.372], ["Si", 0.1667, 0.3333, 0.372], ["Si", 0.3333, 0.6667, 0.372], ["Si", 0.3333, 0.1667, 0.372], ["Si", 0.5, 0.5, 0.372], ["Si", 0.6667, 0.8333, 0.372], ["Si", 0.5, 1.0, 0.372], ["Si", 0.6667, 0.3333, 0.372], ["Si", 0.8333, 0.6667, 0.372], ["Si", 0.8333, 0.1667, 0.372], ["C", 0.1667, 0.6667, 0.3585], ["C", 0.3333, 0.0, 0.3585], ["C", 0.1667, 0.1667, 0.3585], ["C", 0.3333, 0.5, 0.3585], ["C", 0.5, 0.8333, 0.3585], ["C", 0.5, 0.3333, 0.3585], ["C", 0.6667, 0.6667, 0.3585], ["C", 0.8333, 0.0, 0.3585], ["C", 0.6667, 0.1667, 0.3585], ["C", 0.8333, 0.5, 0.3585], ["C", 0.0, 0.8333, 0.3585], ["C", 0.0, 0.3333, 0.3585], ["H", 0.1667, 0.6667, 0.3355], ["H", 0.3333, 0.0, 0.3355], ["H", 0.1667, 0.1667, 0.3355], ["H", 0.3333, 0.5, 0.3355], ["H", 0.5, 0.8333, 0.3355], ["H", 0.5, 0.3333, 0.3355], ["H", 0.6667, 0.6667, 0.3355], ["H", 0.8333, 0.0, 0.3355], ["H", 0.6667, 0.1667, 0.3355], ["H", 0.8333, 0.5, 0.3355], ["H", 0.0, 0.8333, 0.3355], ["H", 0.0, 0.3333, 0.3355], ["Si", 0.9904, 0.497, 0.9969], ["Si", 0.1607, 0.8328, 0.9988], ["Si", 0.9976, 0.0027, 0.0005], ["Si", 0.1642, 0.3342, 0.9996], ["Si", 0.3259, 0.6629, 0.998], ["Si", 0.3304, 0.1698, 0.9993], ["Si", 0.4986, 0.4987, 0.9992], ["Si", 0.6673, 0.8324, 0.9998], ["Si", 0.4976, 0.0006, 0.0071], ["Si", 0.6619, 0.3337, 0.9994], ["Si", 0.8342, 0.6701, 0.0013], ["Si", 0.8322, 0.1667, 0.0012], ["C", 0.1608, 0.6653, 0.0117], ["C", 0.3292, 0.9989, 0.0131], ["C", 0.1641, 0.1684, 0.0139], ["C", 0.3331, 0.5017, 0.0126], ["C", 0.4968, 0.8311, 0.012], ["C", 0.498, 0.3338, 0.0134], ["C", 0.6637, 0.6659, 0.0138], ["C", 0.83, 0.9993, 0.0139], ["C", 0.6648, 0.1683, 0.014], ["C", 0.829, 0.4987, 0.0131], ["C", 0.0006, 0.8371, 0.0141], ["C", 0.9973, 0.3353, 0.0132], ["Si", 0.1647, 0.6656, 0.0531], ["Si", 0.3318, 0.9995, 0.0545], ["Si", 0.1662, 0.1674, 0.054], ["Si", 0.3332, 0.5001, 0.0535], ["Si", 0.4992, 0.8319, 0.0543], ["Si", 0.4998, 0.3342, 0.0539], ["Si", 0.6661, 0.6662, 0.054], ["Si", 0.8334, 0.9998, 0.0543], ["Si", 0.6669, 0.1678, 0.0549], ["Si", 0.8329, 0.4997, 0.0537], ["Si", 0.0005, 0.834, 0.0542], ["Si", 0.0001, 0.3343, 0.0537], ["C", 0.1667, 0.5, 0.0674], ["C", 0.3333, 0.8333, 0.0674], ["C", 0.1667, 1.0, 0.0674], ["C", 0.3333, 0.3333, 0.0674], ["C", 0.5, 0.6667, 0.0674], ["C", 0.5, 0.1667, 0.0674], ["C", 0.6667, 0.5, 0.0674], ["C", 0.8333, 0.8333, 0.0674], ["C", 0.6667, 1.0, 0.0674], ["C", 0.8333, 0.3333, 0.0674], ["C", 0.0, 0.6667, 0.0674], ["C", 0.0, 0.1667, 0.0674], ["Si", 0.1667, 0.5, 0.1081], ["Si", 0.3333, 0.8333, 0.1081], ["Si", 0.1667, 1.0, 0.1081], ["Si", 0.3333, 0.3333, 0.1081], ["Si", 0.5, 0.6667, 0.1081], ["Si", 0.5, 0.1667, 0.1081], ["Si", 0.6667, 0.5, 0.1081], ["Si", 0.8333, 0.8333, 0.1081], ["Si", 0.6667, 1.0, 0.1081], ["Si", 0.8333, 0.3333, 0.1081], ["Si", 0.0, 0.6667, 0.1081], ["Si", 0.0, 0.1667, 0.1081], ["C", 0.1667, 0.6667, 0.1216], ["C", 0.3333, 0.0, 0.1216], ["C", 0.1667, 0.1667, 0.1216], ["C", 0.3333, 0.5, 0.1216], ["C", 0.5, 0.8333, 0.1216], ["C", 0.5, 0.3333, 0.1216], ["C", 0.6667, 0.6667, 0.1216], ["C", 0.8333, 0.0, 0.1216], ["C", 0.6667, 0.1667, 0.1216], ["C", 0.8333, 0.5, 0.1216], ["C", 0.0, 0.8333, 0.1216], ["C", 0.0, 0.3333, 0.1216], ["Si", 0.1667, 0.6667, 0.1621], ["Si", 0.3333, 0.0, 0.1621], ["Si", 0.1667, 0.1667, 0.1621], ["Si", 0.3333, 0.5, 0.1621], ["Si", 0.5, 0.8333, 0.1621], ["Si", 0.5, 0.3333, 0.1621], ["Si", 0.6667, 0.6667, 0.1621], ["Si", 0.8333, 0.0, 0.1621], ["Si", 0.6667, 0.1667, 0.1621], ["Si", 0.8333, 0.5, 0.1621], ["Si", 0.0, 0.8333, 0.1621], ["Si", 0.0, 0.3333, 0.1621], ["C", 1.0, 0.5, 0.1755], ["C", 0.1667, 0.8333, 0.1755], ["C", 0.0, 0.0, 0.1755], ["C", 0.1667, 0.3333, 0.1755], ["C", 0.3333, 0.6667, 0.1755], ["C", 0.3333, 0.1667, 0.1755], ["C", 0.5, 0.5, 0.1755], ["C", 0.6667, 0.8333, 0.1755], ["C", 0.5, 1.0, 0.1755], ["C", 0.6667, 0.3333, 0.1755], ["C", 0.8333, 0.6667, 0.1755], ["C", 0.8333, 0.1667, 0.1755], ["Si", 1.0, 0.5, 0.2162], ["Si", 0.1667, 0.8333, 0.2162], ["Si", 0.0, 0.0, 0.2162], ["Si", 0.1667, 0.3333, 0.2162], ["Si", 0.3333, 0.6667, 0.2162], ["Si", 0.3333, 0.1667, 0.2162], ["Si", 0.5, 0.5, 0.2162], ["Si", 0.6667, 0.8333, 0.2162], ["Si", 0.5, 1.0, 0.2162], ["Si", 0.6667, 0.3333, 0.2162], ["Si", 0.8333, 0.6667, 0.2162], ["Si", 0.8333, 0.1667, 0.2162], ["C", 0.1667, 0.6667, 0.2297], ["C", 0.3333, 0.0, 0.2297], ["C", 0.1667, 0.1667, 0.2297], ["C", 0.3333, 0.5, 0.2297], ["C", 0.5, 0.8333, 0.2297], ["C", 0.5, 0.3333, 0.2297], ["C", 0.6667, 0.6667, 0.2297], ["C", 0.8333, 0.0, 0.2297], ["C", 0.6667, 0.1667, 0.2297], ["C", 0.8333, 0.5, 0.2297], ["C", 0.0, 0.8333, 0.2297], ["C", 0.0, 0.3333, 0.2297], ["H", 0.1667, 0.6667, 0.2527], ["H", 0.3333, 0.0, 0.2527], ["H", 0.1667, 0.1667, 0.2527], ["H", 0.3333, 0.5, 0.2527], ["H", 0.5, 0.8333, 0.2527], ["H", 0.5, 0.3333, 0.2527], ["H", 0.6667, 0.6667, 0.2527], ["H", 0.8333, 0.0, 0.2527], ["H", 0.6667, 0.1667, 0.2527], ["H", 0.8333, 0.5, 0.2527], ["H", 0.0, 0.8333, 0.2527], ["H", 0.0, 0.3333, 0.2527], ["O", 0.9779, 0.0071, 0.6229], ["N", 0.4996, 0.1307, 0.6807], ["O", 0.3271, 0.4841, 0.6803], ["O", 0.8597, 0.5392, 0.6771], ["O", 0.1556, 0.8303, 0.8567], ["N", 0.781, 0.577, 0.9091], ["Hf", 0.6853, 0.3381, 0.6654], ["Ca", 0.4844, 0.2955, 0.9309], ["O", 0.5351, 0.41, 0.6789], ["O", 0.1812, 0.8537, 0.7892], ["O", 0.9077, 0.0419, 0.677], ["N", 0.847, 0.6858, 0.9653], ["Ca", 0.4868, 0.689, 0.8848], ["O", 0.6155, 0.2984, 0.7332], ["N", 0.9742, 0.4907, 0.9597], ["N", 0.7256, 0.9505, 0.7458], ["O", 0.4493, 0.1899, 0.7947], ["Ca", 0.1134, 0.6226, 0.7802], ["O", 0.9084, 0.9303, 0.7911], ["Hf", 0.324, 0.0183, 0.768], ["Hf", 0.3372, 0.3514, 0.6515], ["O", 0.2773, 0.5001, 0.9032], ["O", 0.4887, 0.4869, 0.6235], ["Ca", 0.1219, 0.308, 0.8771], ["Hf", 0.1916, 0.0251, 0.8748], ["Hf", 0.8058, 0.7628, 0.7587], ["O", 0.1305, 0.1377, 0.9064], ["Hf", 0.9139, 0.0824, 0.7631], ["O", 0.6756, 0.853, 0.6231], ["O", 0.0206, 0.8521, 0.9098], ["Ca", 0.6466, 0.137, 0.8094], ["O", 0.5118, 0.4994, 0.9633], ["O", 0.2305, 0.8124, 0.6716], ["O", 0.9677, 0.908, 0.7352], ["O", 0.9677, 0.3087, 0.9161], ["O", 0.3323, 0.6315, 0.7839], ["O", 0.4077, 0.3999, 0.731], ["O", 0.5658, 0.8783, 0.8051], ["O", 0.1659, 0.3474, 0.965], ["Hf", 0.7868, 0.2808, 0.9358], ["Hf", 0.8016, 0.456, 0.87], ["Ca", 0.2133, 0.4398, 0.7271], ["O", 0.8533, 0.6964, 0.6256], ["O", 0.6578, 0.3185, 0.9643], ["Hf", 0.4247, 0.2352, 0.7095], ["O", 0.6566, 0.7454, 0.8515], ["Ca", 0.6552, 0.1091, 0.7165], ["O", 0.6072, 0.6776, 0.7794], ["O", 0.6974, 0.6119, 0.7281], ["O", 0.3417, 0.176, 0.6231], ["O", 0.0901, 0.5681, 0.7349], ["Ca", 0.7896, 0.9698, 0.8287], ["Hf", 0.1994, 0.6852, 0.8716], ["N", 0.3241, 0.1626, 0.964], ["Hf", 0.523, 0.8174, 0.7605], ["Hf", 0.3274, 0.0241, 0.6537], ["O", 0.6695, 0.2894, 0.8999], ["Ca", 0.9486, 0.236, 0.65], ["O", 0.9906, 0.8466, 0.6748], ["O", 0.051, 0.1971, 0.73], ["O", 0.4102, 0.8486, 0.8889], ["O", 0.3244, 0.6329, 0.8472], ["O", 0.8746, 0.6352, 0.7751], ["Hf", 0.0203, 0.6924, 0.6527], ["O", 0.1697, 0.3272, 0.625], ["Ca", 0.8279, 0.0151, 0.9328], ["O", 0.0045, 0.4945, 0.8654], ["Hf", 0.4694, 0.6558, 0.8151], ["O", 0.6694, 0.8245, 0.9648], ["Hf", 0.5314, 0.5857, 0.7024], ["O", 0.6528, 0.3398, 0.8404], ["N", 0.4386, 0.9451, 0.7491], ["O", 0.4592, 0.4575, 0.8177], ["Hf", 0.8261, 0.7673, 0.8778], ["O", 0.4337, 0.6858, 0.7238], ["Ca", 0.3671, 0.8714, 0.9358], ["O", 0.1605, 0.8539, 0.6225], ["O", 0.8457, 0.6367, 0.8504], ["O", 0.1505, 0.6652, 0.9151], ["O", 0.6343, 0.0637, 0.924], ["O", 0.4709, 0.9909, 0.625], ["Hf", 0.8324, 0.8609, 0.6525], ["O", 0.8038, 0.2612, 0.6811], ["Hf", 0.6821, 0.659, 0.9423], ["Hf", 0.5503, 0.0686, 0.8828], ["O", 0.693, 0.0853, 0.8557], ["O", 0.4084, 0.0991, 0.8581], ["O", 0.8223, 0.1644, 0.9667], ["O", 0.993, 0.0073, 0.9654], ["O", 0.2579, 0.0791, 0.7337], ["Hf", 0.1517, 0.48, 0.9367], ["O", 0.3232, 0.044, 0.9112], ["O", 0.6452, 0.7494, 0.6756], ["O", 0.3216, 0.6538, 0.6228], ["O", 0.3171, 0.6612, 0.9629], ["N", 0.2508, 0.1576, 0.6773], ["Hf", 0.4408, 0.2751, 0.8322], ["O", 0.1569, 0.8413, 0.9629], ["O", 0.9716, 0.9481, 0.8579], ["O", 0.002, 0.5243, 0.6257], ["O", 0.6743, 0.3306, 0.6238], ["Ca", 0.9931, 0.8047, 0.8167], ["Hf", 0.0615, 0.0436, 0.7028], ["Ca", 0.8527, 0.5124, 0.7259], ["O", 0.2466, 0.211, 0.8521], ["Ca", 0.5581, 0.4409, 0.7676], ["O", 0.8626, 0.179, 0.7933], ["Hf", 0.1585, 0.0324, 0.939], ["Ca", 0.4763, 0.7962, 0.6513], ["O", 0.7039, 0.7952, 0.9096], ["Hf", 0.9733, 0.6667, 0.9341], ["Ca", 0.2695, 0.77, 0.7158]]}, "structure_after_r2scan": {"lattice_angstrom": [[9.228, 5.328, 0.0], [-9.228, 5.328, 0.0], [0.0, 0.0, 46.589]], "sites_fractional": [["Si", 0.0029, 0.5086, 0.5903], ["Si", 0.1672, 0.838, 0.5876], ["Si", 0.0007, 0.0044, 0.5886], ["Si", 0.1745, 0.3344, 0.5899], ["Si", 0.331, 0.6639, 0.5889], ["Si", 0.3377, 0.168, 0.5878], ["Si", 0.5012, 0.5003, 0.5888], ["Si", 0.6663, 0.836, 0.5883], ["Si", 0.4934, 0.9942, 0.5896], ["Si", 0.6698, 0.3358, 0.5888], ["Si", 0.8374, 0.6729, 0.5899], ["Si", 0.8325, 0.1667, 0.5804], ["C", 0.1668, 0.6693, 0.5747], ["C", 0.3345, 0.0016, 0.5742], ["C", 0.169, 0.1679, 0.5752], ["C", 0.3341, 0.4993, 0.5746], ["C", 0.4996, 0.8332, 0.575], ["C", 0.5038, 0.3348, 0.5747], ["C", 0.6688, 0.6692, 0.5759], ["C", 0.8336, 0.0011, 0.5736], ["C", 0.6639, 0.165, 0.5754], ["C", 0.8351, 0.5037, 0.5758], ["C", 0.9999, 0.8373, 0.5747], ["C", 0.003, 0.3365, 0.5775], ["Si", 0.1664, 0.6674, 0.5346], ["Si", 0.3333, 0.9997, 0.5342], ["Si", 0.1677, 0.1668, 0.5346], ["Si", 0.3337, 0.4994, 0.5346], ["Si", 0.4992, 0.8327, 0.5347], ["Si", 0.5008, 0.334, 0.5345], ["Si", 0.6667, 0.6666, 0.535], ["Si", 0.833, 0.9991, 0.5332], ["Si", 0.6648, 0.1655, 0.5338], ["Si", 0.8338, 0.5019, 0.535], ["Si", 1.0, 0.8339, 0.5345], ["Si", 0.0015, 0.3347, 0.5341], ["C", 0.1667, 0.5, 0.5208], ["C", 0.3333, 0.8333, 0.5208], ["C", 0.1667, 1.0, 0.5208], ["C", 0.3333, 0.3333, 0.5208], ["C", 0.5, 0.6667, 0.5208], ["C", 0.5, 0.1667, 0.5208], ["C", 0.6667, 0.5, 0.5208], ["C", 0.8333, 0.8333, 0.5208], ["C", 0.6667, 1.0, 0.5208], ["C", 0.8333, 0.3333, 0.5208], ["C", 0.0, 0.6667, 0.5208], ["C", 0.0, 0.1667, 0.5208], ["Si", 0.1667, 0.5, 0.4801], ["Si", 0.3333, 0.8333, 0.4801], ["Si", 0.1667, 1.0, 0.4801], ["Si", 0.3333, 0.3333, 0.4801], ["Si", 0.5, 0.6667, 0.4801], ["Si", 0.5, 0.1667, 0.4801], ["Si", 0.6667, 0.5, 0.4801], ["Si", 0.8333, 0.8333, 0.4801], ["Si", 0.6667, 1.0, 0.4801], ["Si", 0.8333, 0.3333, 0.4801], ["Si", 0.0, 0.6667, 0.4801], ["Si", 0.0, 0.1667, 0.4801], ["C", 0.1667, 0.6667, 0.4666], ["C", 0.3333, 0.0, 0.4666], ["C", 0.1667, 0.1667, 0.4666], ["C", 0.3333, 0.5, 0.4666], ["C", 0.5, 0.8333, 0.4666], ["C", 0.5, 0.3333, 0.4666], ["C", 0.6667, 0.6667, 0.4666], ["C", 0.8333, 0.0, 0.4666], ["C", 0.6667, 0.1667, 0.4666], ["C", 0.8333, 0.5, 0.4666], ["C", 0.0, 0.8333, 0.4666], ["C", 0.0, 0.3333, 0.4666], ["Si", 0.1667, 0.6667, 0.4261], ["Si", 0.3333, 0.0, 0.4261], ["Si", 0.1667, 0.1667, 0.4261], ["Si", 0.3333, 0.5, 0.4261], ["Si", 0.5, 0.8333, 0.4261], ["Si", 0.5, 0.3333, 0.4261], ["Si", 0.6667, 0.6667, 0.4261], ["Si", 0.8333, 0.0, 0.4261], ["Si", 0.6667, 0.1667, 0.4261], ["Si", 0.8333, 0.5, 0.4261], ["Si", 0.0, 0.8333, 0.4261], ["Si", 0.0, 0.3333, 0.4261], ["C", 1.0, 0.5, 0.4127], ["C", 0.1667, 0.8333, 0.4127], ["C", 0.0, 0.0, 0.4127], ["C", 0.1667, 0.3333, 0.4127], ["C", 0.3333, 0.6667, 0.4127], ["C", 0.3333, 0.1667, 0.4127], ["C", 0.5, 0.5, 0.4127], ["C", 0.6667, 0.8333, 0.4127], ["C", 0.5, 1.0, 0.4127], ["C", 0.6667, 0.3333, 0.4127], ["C", 0.8333, 0.6667, 0.4127], ["C", 0.8333, 0.1667, 0.4127], ["Si", 1.0, 0.5, 0.372], ["Si", 0.1667, 0.8333, 0.372], ["Si", 0.0, 0.0, 0.372], ["Si", 0.1667, 0.3333, 0.372], ["Si", 0.3333, 0.6667, 0.372], ["Si", 0.3333, 0.1667, 0.372], ["Si", 0.5, 0.5, 0.372], ["Si", 0.6667, 0.8333, 0.372], ["Si", 0.5, 1.0, 0.372], ["Si", 0.6667, 0.3333, 0.372], ["Si", 0.8333, 0.6667, 0.372], ["Si", 0.8333, 0.1667, 0.372], ["C", 0.1667, 0.6667, 0.3585], ["C", 0.3333, 0.0, 0.3585], ["C", 0.1667, 0.1667, 0.3585], ["C", 0.3333, 0.5, 0.3585], ["C", 0.5, 0.8333, 0.3585], ["C", 0.5, 0.3333, 0.3585], ["C", 0.6667, 0.6667, 0.3585], ["C", 0.8333, 0.0, 0.3585], ["C", 0.6667, 0.1667, 0.3585], ["C", 0.8333, 0.5, 0.3585], ["C", 0.0, 0.8333, 0.3585], ["C", 0.0, 0.3333, 0.3585], ["H", 0.1667, 0.6667, 0.3355], ["H", 0.3333, 0.0, 0.3355], ["H", 0.1667, 0.1667, 0.3355], ["H", 0.3333, 0.5, 0.3355], ["H", 0.5, 0.8333, 0.3355], ["H", 0.5, 0.3333, 0.3355], ["H", 0.6667, 0.6667, 0.3355], ["H", 0.8333, 0.0, 0.3355], ["H", 0.6667, 0.1667, 0.3355], ["H", 0.8333, 0.5, 0.3355], ["H", 0.0, 0.8333, 0.3355], ["H", 0.0, 0.3333, 0.3355], ["Si", 0.9924, 0.4937, 0.9968], ["Si", 0.1629, 0.83, 0.9989], ["Si", 0.9998, 0.0003, 0.0002], ["Si", 0.1657, 0.3314, 0.9996], ["Si", 0.3268, 0.6596, 0.998], ["Si", 0.332, 0.1671, 0.999], ["Si", 0.4999, 0.4959, 0.9989], ["Si", 0.6687, 0.8293, 0.9993], ["Si", 0.4996, 0.9996, 0.0077], ["Si", 0.6638, 0.3314, 0.9994], ["Si", 0.8363, 0.6678, 0.0009], ["Si", 0.8341, 0.1636, 0.0012], ["C", 0.1625, 0.6628, 0.0118], ["C", 0.3307, 0.9969, 0.0132], ["C", 0.1657, 0.1662, 0.0137], ["C", 0.3345, 0.4992, 0.0126], ["C", 0.4982, 0.8295, 0.0116], ["C", 0.4992, 0.3314, 0.0132], ["C", 0.6653, 0.6636, 0.0135], ["C", 0.8315, 0.9964, 0.0137], ["C", 0.6669, 0.1665, 0.0141], ["C", 0.8309, 0.4968, 0.0131], ["C", 0.0023, 0.8351, 0.014], ["C", 0.9989, 0.3324, 0.0132], ["Si", 0.1647, 0.6649, 0.053], ["Si", 0.3319, 0.9993, 0.0546], ["Si", 0.1665, 0.1671, 0.0537], ["Si", 0.3333, 0.4995, 0.0533], ["Si", 0.4994, 0.8318, 0.0543], ["Si", 0.4999, 0.3338, 0.0537], ["Si", 0.6665, 0.6658, 0.0538], ["Si", 0.8337, 0.9991, 0.054], ["Si", 0.6673, 0.1677, 0.055], ["Si", 0.833, 0.4993, 0.0535], ["Si", 0.0007, 0.8336, 0.054], ["Si", 0.0003, 0.3337, 0.0536], ["C", 0.1667, 0.5, 0.0674], ["C", 0.3333, 0.8333, 0.0674], ["C", 0.1667, 1.0, 0.0674], ["C", 0.3333, 0.3333, 0.0674], ["C", 0.5, 0.6667, 0.0674], ["C", 0.5, 0.1667, 0.0674], ["C", 0.6667, 0.5, 0.0674], ["C", 0.8333, 0.8333, 0.0674], ["C", 0.6667, 1.0, 0.0674], ["C", 0.8333, 0.3333, 0.0674], ["C", 0.0, 0.6667, 0.0674], ["C", 0.0, 0.1667, 0.0674], ["Si", 0.1667, 0.5, 0.1081], ["Si", 0.3333, 0.8333, 0.1081], ["Si", 0.1667, 1.0, 0.1081], ["Si", 0.3333, 0.3333, 0.1081], ["Si", 0.5, 0.6667, 0.1081], ["Si", 0.5, 0.1667, 0.1081], ["Si", 0.6667, 0.5, 0.1081], ["Si", 0.8333, 0.8333, 0.1081], ["Si", 0.6667, 1.0, 0.1081], ["Si", 0.8333, 0.3333, 0.1081], ["Si", 0.0, 0.6667, 0.1081], ["Si", 0.0, 0.1667, 0.1081], ["C", 0.1667, 0.6667, 0.1216], ["C", 0.3333, 0.0, 0.1216], ["C", 0.1667, 0.1667, 0.1216], ["C", 0.3333, 0.5, 0.1216], ["C", 0.5, 0.8333, 0.1216], ["C", 0.5, 0.3333, 0.1216], ["C", 0.6667, 0.6667, 0.1216], ["C", 0.8333, 0.0, 0.1216], ["C", 0.6667, 0.1667, 0.1216], ["C", 0.8333, 0.5, 0.1216], ["C", 0.0, 0.8333, 0.1216], ["C", 0.0, 0.3333, 0.1216], ["Si", 0.1667, 0.6667, 0.1621], ["Si", 0.3333, 0.0, 0.1621], ["Si", 0.1667, 0.1667, 0.1621], ["Si", 0.3333, 0.5, 0.1621], ["Si", 0.5, 0.8333, 0.1621], ["Si", 0.5, 0.3333, 0.1621], ["Si", 0.6667, 0.6667, 0.1621], ["Si", 0.8333, 0.0, 0.1621], ["Si", 0.6667, 0.1667, 0.1621], ["Si", 0.8333, 0.5, 0.1621], ["Si", 0.0, 0.8333, 0.1621], ["Si", 0.0, 0.3333, 0.1621], ["C", 1.0, 0.5, 0.1755], ["C", 0.1667, 0.8333, 0.1755], ["C", 0.0, 0.0, 0.1755], ["C", 0.1667, 0.3333, 0.1755], ["C", 0.3333, 0.6667, 0.1755], ["C", 0.3333, 0.1667, 0.1755], ["C", 0.5, 0.5, 0.1755], ["C", 0.6667, 0.8333, 0.1755], ["C", 0.5, 1.0, 0.1755], ["C", 0.6667, 0.3333, 0.1755], ["C", 0.8333, 0.6667, 0.1755], ["C", 0.8333, 0.1667, 0.1755], ["Si", 1.0, 0.5, 0.2162], ["Si", 0.1667, 0.8333, 0.2162], ["Si", 0.0, 0.0, 0.2162], ["Si", 0.1667, 0.3333, 0.2162], ["Si", 0.3333, 0.6667, 0.2162], ["Si", 0.3333, 0.1667, 0.2162], ["Si", 0.5, 0.5, 0.2162], ["Si", 0.6667, 0.8333, 0.2162], ["Si", 0.5, 1.0, 0.2162], ["Si", 0.6667, 0.3333, 0.2162], ["Si", 0.8333, 0.6667, 0.2162], ["Si", 0.8333, 0.1667, 0.2162], ["C", 0.1667, 0.6667, 0.2297], ["C", 0.3333, 0.0, 0.2297], ["C", 0.1667, 0.1667, 0.2297], ["C", 0.3333, 0.5, 0.2297], ["C", 0.5, 0.8333, 0.2297], ["C", 0.5, 0.3333, 0.2297], ["C", 0.6667, 0.6667, 0.2297], ["C", 0.8333, 0.0, 0.2297], ["C", 0.6667, 0.1667, 0.2297], ["C", 0.8333, 0.5, 0.2297], ["C", 0.0, 0.8333, 0.2297], ["C", 0.0, 0.3333, 0.2297], ["H", 0.1667, 0.6667, 0.2527], ["H", 0.3333, 0.0, 0.2527], ["H", 0.1667, 0.1667, 0.2527], ["H", 0.3333, 0.5, 0.2527], ["H", 0.5, 0.8333, 0.2527], ["H", 0.5, 0.3333, 0.2527], ["H", 0.6667, 0.6667, 0.2527], ["H", 0.8333, 0.0, 0.2527], ["H", 0.6667, 0.1667, 0.2527], ["H", 0.8333, 0.5, 0.2527], ["H", 0.0, 0.8333, 0.2527], ["H", 0.0, 0.3333, 0.2527], ["O", 0.9781, 0.0118, 0.6229], ["N", 0.5121, 0.1207, 0.6795], ["O", 0.3357, 0.4705, 0.6809], ["O", 0.8715, 0.5298, 0.6769], ["O", 0.169, 0.8146, 0.857], ["N", 0.7881, 0.567, 0.9092], ["Hf", 0.6972, 0.3286, 0.665], ["Ca", 0.49, 0.2847, 0.9307], ["O", 0.5464, 0.3995, 0.6778], ["O", 0.1925, 0.835, 0.788], ["O", 0.9162, 0.0316, 0.6785], ["N", 0.8513, 0.6815, 0.9649], ["Ca", 0.5006, 0.6823, 0.8841], ["O", 0.6329, 0.2867, 0.7316], ["N", 0.9786, 0.4844, 0.9596], ["N", 0.7415, 0.9401, 0.745], ["O", 0.462, 0.1718, 0.7942], ["Ca", 0.1286, 0.6045, 0.7803], ["O", 0.9203, 0.9092, 0.7913], ["Hf", 0.337, 0.0006, 0.7674], ["Hf", 0.3509, 0.3446, 0.6515], ["O", 0.2812, 0.4986, 0.9021], ["O", 0.4956, 0.4869, 0.6233], ["Ca", 0.1325, 0.2976, 0.8767], ["Hf", 0.2033, 0.0116, 0.8745], ["Hf", 0.8223, 0.744, 0.759], ["O", 0.1373, 0.1278, 0.9057], ["Hf", 0.9293, 0.0634, 0.7633], ["O", 0.6813, 0.8539, 0.623], ["O", 0.0316, 0.8437, 0.9093], ["Ca", 0.6584, 0.1148, 0.8094], ["O", 0.515, 0.4947, 0.9631], ["O", 0.2376, 0.8033, 0.6717], ["O", 0.9839, 0.8979, 0.7364], ["O", 0.9726, 0.3033, 0.9159], ["O", 0.3447, 0.6082, 0.783], ["O", 0.4275, 0.3888, 0.731], ["O", 0.5794, 0.8602, 0.8048], ["O", 0.1684, 0.3418, 0.9649], ["Hf", 0.793, 0.2762, 0.9362], ["Hf", 0.8147, 0.4421, 0.8697], ["Ca", 0.2334, 0.4281, 0.7297], ["O", 0.8576, 0.6943, 0.6254], ["O", 0.6621, 0.3142, 0.9642], ["Hf", 0.4386, 0.2232, 0.7094], ["O", 0.6694, 0.7285, 0.8513], ["Ca", 0.6708, 0.096, 0.7154], ["O", 0.6232, 0.6622, 0.7786], ["O", 0.7164, 0.6025, 0.7268], ["O", 0.3467, 0.1703, 0.623], ["O", 0.1057, 0.5532, 0.7346], ["Ca", 0.8052, 0.9538, 0.8287], ["Hf", 0.2123, 0.6689, 0.8718], ["N", 0.3283, 0.1564, 0.9636], ["Hf", 0.5413, 0.8052, 0.7602], ["Hf", 0.3341, 0.0154, 0.6536], ["O", 0.6758, 0.2784, 0.8995], ["Ca", 0.9785, 0.2318, 0.6539], ["O", 0.9974, 0.8396, 0.6743], ["O", 0.0672, 0.1849, 0.7305], ["O", 0.4204, 0.837, 0.8891], ["O", 0.3392, 0.6214, 0.8464], ["O", 0.8858, 0.6115, 0.7743], ["Hf", 0.0285, 0.6866, 0.6527], ["O", 0.1811, 0.3259, 0.6251], ["Ca", 0.8303, 0.0075, 0.9329], ["O", 0.0171, 0.48, 0.8642], ["Hf", 0.4824, 0.6377, 0.8144], ["O", 0.6704, 0.8169, 0.9643], ["Hf", 0.5467, 0.5745, 0.7023], ["O", 0.6665, 0.3226, 0.8404], ["N", 0.4534, 0.9301, 0.7483], ["O", 0.4772, 0.4405, 0.8163], ["Hf", 0.8381, 0.7533, 0.8778], ["O", 0.4498, 0.6726, 0.7237], ["Ca", 0.3728, 0.8624, 0.9353], ["O", 0.1646, 0.8504, 0.6224], ["O", 0.8585, 0.6215, 0.8504], ["O", 0.1554, 0.657, 0.915], ["O", 0.6396, 0.0552, 0.9245], ["O", 0.4763, 0.9855, 0.6243], ["Hf", 0.8383, 0.8551, 0.6525], ["O", 0.8177, 0.2516, 0.6796], ["Hf", 0.6867, 0.6517, 0.9419], ["Hf", 0.5616, 0.0574, 0.8828], ["O", 0.7023, 0.0658, 0.8562], ["O", 0.4183, 0.0804, 0.8574], ["O", 0.8235, 0.1577, 0.9667], ["O", 0.998, 0.0031, 0.965], ["O", 0.274, 0.0625, 0.7329], ["Hf", 0.1562, 0.4745, 0.9365], ["O", 0.3314, 0.0365, 0.9114], ["O", 0.6516, 0.7384, 0.6747], ["O", 0.3245, 0.6534, 0.6227], ["O", 0.3188, 0.6554, 0.9628], ["N", 0.2616, 0.1485, 0.6774], ["Hf", 0.4552, 0.2585, 0.8317], ["O", 0.1615, 0.836, 0.963], ["O", 0.986, 0.9312, 0.8567], ["O", 0.0053, 0.5217, 0.6251], ["O", 0.6797, 0.3247, 0.6233], ["Ca", 0.0093, 0.7886, 0.8171], ["Hf", 0.0733, 0.0303, 0.7032], ["Ca", 0.8696, 0.4978, 0.7256], ["O", 0.2639, 0.2012, 0.8525], ["Ca", 0.5772, 0.4258, 0.768], ["O", 0.876, 0.1557, 0.7943], ["Hf", 0.1628, 0.0246, 0.9388], ["Ca", 0.4832, 0.79, 0.6513], ["O", 0.7174, 0.7891, 0.9091], ["Hf", 0.9802, 0.6611, 0.9343], ["Ca", 0.2836, 0.7539, 0.7154]]}, "definitions": "The barrier for holes is the channel's valence edge less the insulator's, and that for electrons is the insulator's conduction edge less the channel's. By our own rule, the glass's valence edge passes over one filled level for every 20 anions, which in oxides usually puts it 0.2 to 0.7 eV under the highest, and with nitrogen can put it further. Its conduction edge passes over up to as many empty levels that are spread over fewer than ten atoms.", "run_times": ["r²SCAN and HSE06 on the channel's crystal (8 atoms): 8 s on 16 vCPUs (Intel Xeon).", "melt, quench and vibrations of the glass with PET-MAD, 6 runs (101 atoms): 1,464 to 1,918 s each on 4 vCPUs (AMD EPYC).", "r²SCAN relaxation of the glass in the DFT code, 6 runs (101 atoms): 268 to 666 s each on 16 vCPUs (Intel Xeon).", "levels of the glass in the DFT code, once with HSE06 and twice with dielectric-dependent PBE0, 6 runs (101 atoms): 669 to 1,122 s each on 16 vCPUs (Intel Xeon).", "melt and quench of the insulator on the channel with PET-MAD, 10 runs (280 atoms): 559 to 4,342 s each on 16 vCPUs (AMD EPYC, Intel Xeon).", "r²SCAN relaxation of the stack in the DFT code, 10 runs (376 atoms): 267 to 807 s each on 16 vCPUs (Intel Xeon)."]}